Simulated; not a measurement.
{"formula": "HgC12N6H8Br2", "space_group": "P-1", "property": "electric field gradients and quadrupole couplings", "method": {"name": "r²SCAN+rVV10", "program": "dft", "known_error": "These runs use's own PAW data, which differ from the ground state's."}, "notes": ["The gradients are for atoms at rest. Vzz is the tensor's principal value of largest size. A coupling is the size of eQVzz/h, for the isotope's tabulated quadrupole moment Q (Stone, IAEA, INDC(NDS)-0833, 2021). A site's number counts its element's sites in the structure's order.", "Spin–orbit coupling is left out, which can move the gradients at and beside Hg. In our tests it moved some heavy elements' by next to nothing, and Bi's in Bi₂Se₃ by over half.", "We haven't compared a gradient at Hg with measurement, so the known error doesn't cover it.", "Our tests had no ²H, and no ¹⁴N in a molecule. Where water or a CH₃, NH₃ or NH₄ group turns, a measured coupling is an average, and can be far smaller.", "The remaining notes are on the crystal's structure and ground state.", "The gap in r²SCAN+rVV10 is typically 20 to 30% too narrow, by our tests."], "caution": "Some of these results are doubtful; see the notes after them.", "structure": {"cell": {"a": 7.424, "b": 7.664, "c": 7.414, "alpha": 114.87, "beta": 92.88, "gamma": 109.2}, "sites": [["Hg", "1a", 0, 0, 0], ["C", "2i", 0.1505, 0.5072, 0.4194], ["C", "2i", 0.3263, 0.5156, 0.3344], ["C", "2i", 0.3436, 0.486, 0.8101], ["C", "2i", 0.3441, 0.2986, 0.6652], ["C", "2i", 0.4886, 0.703, 0.4099], ["C", "2i", 0.4871, 0.3349, 0.1221], ["N", "2i", 0.0037, 0.3211, 0.3566], ["N", "2i", 0.1489, 0.6869, 0.5625], ["N", "2i", 0.3252, 0.3353, 0.1908], ["H", "2i", 0.216, 0.4944, 0.8724], ["H", "2i", 0.2153, 0.1555, 0.6087], ["H", "2i", 0.4844, 0.8446, 0.5277], ["H", "2i", 0.482, 0.1858, 0.0073], ["Br", "2i", 0.1383, 0.8291, 0.1652]], "relaxed_in": "r²SCAN+rVV10", "starting_structure": "a measured one from the Crystallography Open Database"}, "values": {"sites": {"Hg": {"Vzz_1e21_V_per_m2": 39.1, "asymmetry": 0.94, "Vzz_axis": "at 90° to its shortest bond (to Br)", "isotope": "201Hg", "quadrupole_coupling_size_MHz": 366, "highest_NQR_line_MHz": 208}, "C1": {"Vzz_1e21_V_per_m2": 2.99, "asymmetry": 0.6}, "C2": {"Vzz_1e21_V_per_m2": 2.21, "asymmetry": 0.7}, "C3": {"Vzz_1e21_V_per_m2": 3.78, "asymmetry": 0.08}, "C4": {"Vzz_1e21_V_per_m2": 4.2, "asymmetry": 0.04}, "C5": {"Vzz_1e21_V_per_m2": 3.74, "asymmetry": 0.17}, "C6": {"Vzz_1e21_V_per_m2": 3.39, "asymmetry": 0.58}, "N1": {"Vzz_1e21_V_per_m2": -11.1, "asymmetry": 0.21, "isotope": "14N", "quadrupole_coupling_size_MHz": 5.46, "highest_NQR_line_MHz": 4.38}, "N2": {"Vzz_1e21_V_per_m2": -11.8, "asymmetry": 0.24, "isotope": "14N", "quadrupole_coupling_size_MHz": 5.85, "highest_NQR_line_MHz": 4.73}, "N3": {"Vzz_1e21_V_per_m2": -8.81, "asymmetry": 0.29, "isotope": "14N", "quadrupole_coupling_size_MHz": 4.36, "highest_NQR_line_MHz": 3.59}, "H1": {"Vzz_1e21_V_per_m2": 2.65, "asymmetry": 0.03, "isotope": "2H", "quadrupole_coupling_size_MHz": 0.183, "highest_NQR_line_MHz": 0.139}, "H2": {"Vzz_1e21_V_per_m2": 2.69, "asymmetry": 0.03, "isotope": "2H", "quadrupole_coupling_size_MHz": 0.186, "highest_NQR_line_MHz": 0.141}, "H3": {"Vzz_1e21_V_per_m2": 2.74, "asymmetry": 0.04, "isotope": "2H", "quadrupole_coupling_size_MHz": 0.189, "highest_NQR_line_MHz": 0.144}, "H4": {"Vzz_1e21_V_per_m2": 2.65, "asymmetry": 0.07, "isotope": "2H", "quadrupole_coupling_size_MHz": 0.183, "highest_NQR_line_MHz": 0.141}, "Br": {"Vzz_1e21_V_per_m2": 40.2, "asymmetry": 0.09, "isotope": "79Br", "quadrupole_coupling_size_MHz": 300, "highest_NQR_line_MHz": 150}}}, "ground_state": {"method": "r²SCAN+rVV10", "program": "dft", "energy_above_hull_meV_per_atom": 337, "magnetic_order": "none"}, "notes_on_the_results": {"notes": ["Where the asymmetry is near 1, Vzz's sign and axis say little.", "The remaining notes are on the crystal's structure and ground state.", "Its volume ends 6% smaller and its cell's c ends 6% shorter than in the measured structure from which it began. The calculation leaves out thermal and zero-point expansion."]}, "run_times": {"this_property": ["r²SCAN+rVV10 single point with electric field gradients (29 atoms, 120 k-points): 27 s on 4 vCPUs (Intel Xeon)."]}}